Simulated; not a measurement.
{"formula": "Ge5Se4S", "space_group": "C2/m", "property": "point defect", "of": {"defect": "S vacancy"}, "method": {"name": "r²SCAN supercell at one k-point, searched from several starting structures in PBEsol, corrected for its size, and set against HSE06's band edges", "program": "VASP 6.6.1, with our DFT code for the band edges and the permittivity, and pydefect 0.10.1 for the correction", "known_error": "Seven anion vacancies' levels were 0.6 eV from measured ones on average; formation energies were 0.5 eV off for Schottky and Frenkel pairs, nearly all in halides, and a like calculation of neutral oxygen vacancies was 0.8 eV off; those tests had no host whose gap r²SCAN closes."}, "caution": "Some of these results are doubtful; see the notes after them.", "structure": {"cell": {"a": 13.07, "b": 3.947, "c": 9.663, "beta": 119.5}, "sites": [["Ge", "2a", 0, 0, 0], ["Ge", "4i", 0.1965, 0, 0.7944], ["Ge", "4i", 0.4025, 0, 0.5953], ["Se", "4i", 0.1983, 0, 0.3027], ["Se", "4i", 0.3979, 0, 0.0983], ["S", "2c", 0, 0, 0.5]], "relaxed_in": "r²SCAN", "starting_structure": "a calculated one from the Alexandria database"}, "values": {"stable_charges": null, "transition_levels": null, "formation_energy_with_fermi_level_at_valence_band_top_eV": null, "formation_energy_with_fermi_level_in_mid_gap_eV": null}, "ground_state": {"method": "r²SCAN", "program": "our DFT code", "energy_above_hull_meV_per_atom": 120, "magnetic_order": "none"}, "notes_on_the_results": {"notes": ["Charges from +2 to −4 were calculated, in a supercell of 50 atoms whose images lie 9.7 Å apart. There, at one mean-value k-point, away from Γ, VASP relaxed 21 defect structures with PBEsol, and then, with r²SCAN, the best at each charge that the defect held. A relaxation stops, often at its first step in the second functional, once it is predicted to gain under 4 meV more in the first or 8 meV in the second, and that gain is counted. One that runs out of steps may have up to 50 meV left. The size correction (after Kumagai and Oba) uses a static permittivity taken as over 200. In our DFT code's perturbation theory with r²SCAN a polar vibration is imaginary, at 123i cm⁻¹, perhaps only for want of k-points, and that vibration is taken as real and very soft. That functional gives this crystal next to no gap, so the permittivity is a rough one, from a coarse k-mesh that avoids the points of high symmetry.", "The band edges are HSE06's, by our DFT code, 0.2 eV apart. Aligned by the mean electrostatic potential, HSE06's valence-band top lies 0.08 eV below r²SCAN's, and its conduction-band bottom 0.08 eV above r²SCAN's, whose gap is 0.00 eV with the supercell's settings. Since its bands meet or nearly do, r²SCAN's edges needn't be the same states as HSE06's, so whatever rests on them is rough. Unless it is said below, a deep level stays put while those edges move, so its depth changes by that edge's shift.", "The defect's levels aren't settled, since the perfect crystal itself gains by the distortion that the defect sets off.", "What follows is what came out all the same, and none of it is settled. Started from the distortion around one of the defect's states, the perfect supercell falls by 0.35 eV in PBEsol, and each state's energy may hold a gain of that kind. As the Fermi level rises through the gap, the defect's charge goes from 0 to −1, then −2, then −3, then −4. (0/−1) is shallow: no deeper state of its hole was found, and a hydrogen-like model with a calculated band mass of 0.062 free-electron masses binds it by under 0.01 eV. (−1/−2) is shallow: no deeper state of its hole was found, and a hydrogen-like model with a calculated band mass of 0.062 free-electron masses binds it by under 0.01 eV. (−2/−3) is shallow: no deeper state of its hole was found, and a hydrogen-like model with a calculated band mass of 0.062 free-electron masses binds it by under 0.01 eV. (−3/−4) is shallow: no deeper state of its hole was found, and a hydrogen-like model with a calculated band mass of 0.062 free-electron masses binds it by roughly 0.016 eV.", "At a charge of −4, one Ge atom nearby moves 2.7 Å, into the empty site, and then has 5 Ge at 2.54 to 2.61 Å.", "Formation energy, not settled: −1.84 eV with the Fermi level in mid-gap (−1.55 eV at the valence-band top and −2.15 eV at the conduction-band bottom), under the conditions of growth that favour the defect most, with a chemical potential, counted from the element at 0 K, of −0.60 eV for S, in equilibrium with elemental Ge and solid GeS₂ from the Materials Project. Where the energy is below zero, the defect would form until it had moved the Fermi level. These energies put the crystal 120 meV per atom above its competing phases of other formulas, so it is taken as level with them, which narrows the chemical potentials' range or fixes them.", "At a charge of −4 the defect has more electrons than its kind usually holds. The extra electrons may be trapped on the host's atoms beside it, and no run shows whether they would be lower if trapped far away.", "At a charge of −4 it has in effect become Ge on S's site beside a vacancy of Ge. No barrier to that change was calculated, so a plain vacancy may persist, with other levels. With so narrow a gap in r²SCAN the bands are far from parabolic, so the band mass is rough, and so is a shallow level's depth. Only the nearest neighbours are listed, so longer bonds may be left out.", "The remaining notes are on the crystal's structure and ground state.", "The ground state's bands, in r²SCAN, touch or overlap only slightly, and that functional can close a real gap."]}, "run_times": {"this_property": ["Our DFT code, r²SCAN single point (10 atoms, 48 k-points): 7 s on 4 vCPUs (AMD EPYC).", "Our DFT code, r²SCAN single point (10 atoms, 432 k-points): 13 s on 16 vCPUs (AMD EPYC).", "Our DFT code, r²SCAN single point with band energies, 2 runs (10 atoms, 216 k-points): 9 s (bands at 46 k-points) and 14 s (bands at 283 k-points) on 16 vCPUs (AMD EPYC).", "Our DFT code, r²SCAN single point with band energies, 2 runs (10 atoms): 11 s (108 k-points, bands at 4 k-points) and 19 s (216 k-points, bands at 15 k-points) on 4 vCPUs (AMD EPYC).", "Our DFT code, HSE06 single point with band energies, 4 runs (10 atoms, 81 k-points, bands at 5 k-points): 2.5 to 3.3 min each on 16 vCPUs (AMD EPYC), summing to 12 min.", "Our DFT code, r²SCAN DFPT permittivity and Born charges with their ground state (10 atoms, 54 k-points): 2.6 min on 16 vCPUs (AMD EPYC).", "Our DFT code, r²SCAN DFPT Γ-point phonons with their ground state (10 atoms, 54 k-points): 33 s on 16 vCPUs (AMD EPYC).", "pydefect, finite-size charge corrections, 23 runs: 2 to 3 s each on 4 vCPUs, summing to 48 s.", "Its runs, timed or not, include those on the perfect crystal, and any on an element, but not those behind its hull of competing phases."]}}